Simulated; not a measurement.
{"formula": "Mg3AuZn2", "space_group": "P4/mmm", "property": "optical response and colour of a metal", "method": {"name": "r²SCAN", "program": "dft", "known_error": "In our tests on 21 metals, its reflectance near 633 nm missed the measured one by 4 percentage points in the median, but by 19 to 28 in copper, TiN and AuAl₂, and in an earlier test by 38 in VN."}, "notes": ["The spectrum is that of independent particles, without local fields or spin–orbit coupling. The free electrons' damping isn't calculated, but taken as 0.1 eV. The transitions between bands are smeared by 0.1 eV, and their lifetimes, which would smooth peaks and dips, are left out.", "A reflectance is a flat surface's at normal incidence, and the colour is that of its mirror reflection in daylight. They and ε are means over polarisations. The film is free-standing and has that mean ε, and the sunlight is AM1.5G. The sphere is far smaller than the wavelength, and a value for a range is a mean over photon energy. The dip is the lowest clear local minimum from 390 to 750 nm, and its place is only rough.", "The lowest plasmon is taken as the first energy at which ε₁ rises through zero with an ε₂ under 2, or under 5 if that zero is sharp. The strongest peak of energy loss can lie far higher. Over 8 eV ε₁ often grazes zero, so the plasmon can be many eV wide, and another zero could have counted. Its energy hasn't been tested against measurement."], "values": {"unscreened_plasma_energy_of_free_electrons_eV": 8.03, "least_unscreened_plasma_energy_over_polarisations_eV": 7.47, "polarisation_of_plasmon_and_onset": "none, as they are those of the mean ε", "lowest_plasmon_eV": 10.77, "interband_onset_eV": null, "reflectance_percent": {"450 nm": 84, "550 nm": 86, "633 nm": 88, "650 nm": 88}, "permittivity_at_633_nm": {"ε1": -31, "ε2": 13}, "dip_in_reflectance": {"wavelength_nm": 410, "reflectance_percent": 79}, "interband_ε2": {"0.5 eV": 96, "0.75 eV": 86, "1 eV": 67, "1.25 eV": 41, "1.5 eV": 24, "2 eV": 11, "3 eV": 6.0, "5 eV": 2.0}, "plasmonic_quality_−ε1/ε2_at_633_nm": 2.4, "colour_CIELAB": {"L*": 94, "a*": 0, "b*": 2, "C*": 2}, "sunlight_absorbed_by_an_opaque_piece_percent": 13, "daylight_through_a_10_nm_film_percent": 21, "width_of_hyperbolic_range_eV": 0.0, "absorption_of_a_small_sphere_in_water_um2_per_um3": {"400 to 700 nm": 7.8, "700 to 1350 nm": 1.3}, "mean_interband_ε2_from_800_to_2500_nm": 63}, "structure": {"cell": {"a": 3.341, "c": 9.355}, "sites": [["Mg", "1a", 0, 0, 0], ["Mg", "2g", 0, 0, 0.3364], ["Au", "1d", 0.5, 0.5, 0.5], ["Zn", "2h", 0.5, 0.5, 0.167]], "relaxed_in": "r²SCAN", "starting_structure": "a calculated one from the Alexandria database"}, "ground_state": {"method": "r²SCAN", "program": "dft", "energy_above_hull_meV_per_atom": 81, "magnetic_order": "none"}, "notes_on_the_results": {"notes": ["The free electrons' plasma energy is 8.03 eV (8.3 across c and 7.5 along c). With the transitions between bands, the lowest plasmon lies at 10.77 eV, where the mean ε₁ rises through zero and ε₂, with the free electrons' part, is 0.91.", "The mean ε₂ of the transitions between bands is already over 1 at 0.3 eV, the lowest energy that is looked at, so no onset is given. A clear window, in which it stays under 1 just above the plasmon, is looked for only where the plasmon lies under 5 eV.", "At 633 nm, depending on the polarisation, it reflects 88% across c and 86% along c, a contrast of 2 points.", "The absorption of a small sphere of it in water has no strong, clear peak between 0.5 and 5 eV, but rises to 259 μm² per μm³ by 5 eV. The sphere's plasmon needs ε₁ near −3.5 and a small ε₂."]}, "run_times": {"this_property": ["r²SCAN single point with independent-particle optics (6 atoms, 588 k-points, 147-point k-mesh for the optics, 72 bands, k·p interpolation between the k-points): 41 s on 4 vCPUs (AMD EPYC)."]}}